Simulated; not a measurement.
{"fragment": "Sc(CH3C(O)CHC(CH2)O)(acac)2", "formula": "ScC15H20O6", "abbreviations": {"acac": "acetylacetonate, C5H7O2"}, "face": "ScSi(010)", "about": "Part of a network of reactions for the thermal atomic layer deposition of ScSi on itself. The slab was cut from the crystal at rev-vdW-DF2's lattice (a = 3.975, b = 9.870, c = 3.658 Å), and is 7.6 Å thick, with its lowest 50% of atoms held and Sc and Si outermost. In rev-vdW-DF2 it had the lowest surface energy of 26 endings of 9 low-index faces that aren't polar, each in its smallest cell, at chemical potentials midway between those of the film's equilibria with its two neighbouring solids. In rev-vdW-DF2's tests of this slab with Cl, CO and an adatom, a finer k-mesh than the energies' moved an energy of adsorption by up to 0.01 eV (0.6%), a wider cell (where the site was the same) by 0.007 eV (0.3%), and more held layers by 0.02 eV (1.1%), where the percentages are of those energies' mean size. Its low work function can bring the program's warning of density in the vacuum, but 7.5 Å more vacuum moved the energies of HN(CH₃)₂, CH₃ and Br by at most 0.001 eV (0.1% of their binding).", "method": "Plane-wave PAW DFT. rev-vdW-DF2 made the structures and vibrations, from starts that learned potentials proposed, and r²SCAN+rVV10, optB88-vdW and RPBE are single points on those structures. optB88-vdW is close kin to rev-vdW-DF2, so their agreement shows little, and RPBE has no dispersion, so it binds large fragments too weakly. A star marks what is adsorbed. Each fragment is alone in its cell on a clean face, where a film that grows is crowded and rough. Energies are electronic, with no zero-point energy unless they say so. The slab is Sc44Si44, with its lowest 44 atoms held, in a cell of 1.60 nm² by 27.5 Å, with a dipole correction. Its k-mesh is 2×2 shifted for structures and 2×2 shifted for energies, which are extrapolated from a Gaussian smearing of 0.2 eV. Each energy had a search for lower electronic states. rev-vdW-DF2's also tested for a magnet, and the other methods have spin only where it found one. Free molecules and solids were relaxed in rev-vdW-DF2 too, in cells and meshes of their own, and each method has one cutoff for them and the slab. Atoms count as bonded within 1.22 times the sum of their covalent radii plus 0.1 Å, and hollows of different stacking aren't told apart. Wavenumbers are with the slab held still, so by the reduced mass the stretch of a bond to one of its atoms is too low, by up to about half where that atom is much the lighter.", "search": "The learned potential PET-MAD relaxed 112 starts, which were made by docking it at random sites. It then tried 96 changes to the lowest. Another learned potential relaxed 144 more starts. DFT relaxed 4 of the proposed structures.", "known_errors": ["Against 9 binding energies of H, O and small molecules on Ru, Rh and Ir, derived from measurements, the mean absolute error was 0.33 eV (29% of the mean size) in rev-vdW-DF2, 0.49 (43%) in r²SCAN+rVV10, 0.33 (29%) in optB88-vdW and 0.29 (25%) in RPBE. In rev-vdW-DF2, all of them were too strong. RPBE's error is mostly that of NH₃ and two alkanes, which it binds too weakly or not at all. In rev-vdW-DF2, 7 differences between them of over 0.2 eV (0.61 on average) were 25% off, and 100% had the right sign. So rev-vdW-DF2 missed our pass mark (0.2 eV and 25%, with differences under 50% off and 85% right in sign). Trends between faces are barely tested. No measured case had a halogen, a precursor or a large ligand, or was on Mo or a compound.", "In all 26 whole reactions that were checked against tabulated enthalpies (of metal halides, carbonyls and RuO₄), all four methods put the way from the gaseous precursor to the film too far uphill, by a mean 1.6 to 1.9 eV a molecule (47% to 57% of the mean size). Their spread doesn't show this error, and how it's shared among the steps is unknown.", "A random 75 early fragments were searched again, about three times as hard and from another seed. In rev-vdW-DF2 that found a state over 0.1 eV lower (3% of a mean formation energy) in 6 of them, by at most 0.8 eV. The larger ones among them had had about 50 to 65 starts on PET-MAD, where later ones have 112."], "first_starts_that_became_something_else_on_PET-MAD": {"Sc(acac)2* + CH3C(O)CHC(CH2)O*": 3, "Sc(CH3C(O)CH(C(CH2)(O))C(CH3)(O)CHC(CH3)O)(acac)*": 1}, "formation_energy_eV": {"reaction": "Sc(solid) + 15 CH4(g) + 6 H2O(g) → Sc(CH3C(O)CHC(CH2)O)(acac)2* + 26 H2(g)", "rev-vdW-DF2": 4.7, "r²SCAN+rVV10": 6.24, "optB88-vdW": 3.58, "RPBE": 10.87, "range": "7.29 eV, 115% of their mean size (2.66 eV without RPBE)", "signs": "agree"}, "in_rev-vdW-DF2": {"bonded": "Sc to 4 Sc and 1 Si; C to 1 Sc (×3); O to 1 Sc (×5)", "bonds_to_the_slab_Å": {"Sc1–Si(s)": [2.84], "Sc1–Sc(s)": [3.36, 3.41, 3.51, 3.54], "C2–Sc(s)": [2.48], "O6–Sc(s)": [2.11], "C19–Sc(s)": [2.61], "O20–Sc(s)": [2.12], "C23–Sc(s)": [2.46], "O28–Sc(s)": [2.13], "O34–Sc(s)": [2.03], "O42–Sc(s)": [2.06]}, "own_bonds_Å": {"C2–C5": 1.41, "Sc1–O6": 2.24, "C5–O6": 1.35, "C5–C7": 1.43, "C7–C9": 1.38, "C9–C10": 1.5, "Sc1–O14": 2.02, "C9–O14": 1.31, "C15–C19": 1.51, "Sc1–O20": 2.09, "C19–O20": 1.39, "C19–C21": 1.39, "C21–C23": 1.42, "C23–C24": 1.51, "Sc1–O28": 2.04, "C23–O28": 1.4, "C29–C33": 1.5, "C33–O34": 1.28, "C33–C35": 1.41, "C35–C37": 1.39, "C37–C38": 1.5, "Sc1–O42": 2.29, "C37–O42": 1.33}, "bader_charge_e": -2.32, "bader_charges_e": {"Sc1": 1.95, "C2": -0.32, "C5": 0.6, "O6": -1.24, "C7": -0.04, "C9": 0.69, "C10": 0.02, "O14": -1.19, "C15": 0.03, "C19": 0.34, "O20": -1.21, "C21": -0.04, "C23": 0.28, "C24": 0.04, "O28": -1.2, "C29": 0.01, "C33": 0.76, "O34": -1.22, "C35": -0.04, "C37": 0.63, "C38": 0.01, "O42": -1.24}, "work_function_eV": {"clean": 2.94, "with_it": 3.11}, "d_band_centre_of_the_bonded_atoms_when_clean_eV": 1.38, "largest_move_of_a_slab_atom_Å": 0.26, "wavenumbers_cm-1": "46 56 63 72 84 88 95 100 104 110 114 128 130 139 144 155 158 167 172 179 191 198 202 205 217 225 233 237 260 274 278 287 318 332 339 353 368 382 426 431 437 455 487 489 508 512 549 561 586 594 621 642 667 684 741 780 796 813 832 857 885 915 926 947 960 984 987 995 1004 1005 1010 1014 1021 1026 1027 1070 1166 1169 1173 1229 1252 1276 1303 1305 1335 1337 1344 1346 1351 1358 1383 1404 1408 1411 1412 1416 1419 1419 1428 1432 1439 1446 1467 1513 1518 1535 2867 2880 2882 2919 2931 2932 2938 2941 2970 2981 2989 2991 2995 3032 3034 3034 3037 3039 3079 3094", "poses_and_their_eV_above_it_on_the_structures_mesh": [["Sc to 4 Sc and 1 Si; C to 1 Sc (×3); O to 1 Sc (×5)", 0.0], ["Sc to 4 Sc and 1 Si; C to 1 Sc (×4); O to 1 Sc (×4); O to 2 Sc", 0.05], ["Sc to 4 Sc and 1 Si; C to 1 Sc; O to 1 Sc (×5)", 0.08], ["Sc to 4 Sc and 1 Si; C to 1 Sc; O to 1 Sc (×4); O to 2 Sc", 0.09]], "structure_Å": "Sc1 0.00 0.00 2.31; C2 -2.06 -4.00 2.41; H3 -2.72 -4.52 3.12; H4 -1.33 -4.67 1.91; C5 -1.52 -2.78 2.86; O6 -0.57 -2.16 2.14; C7 -1.95 -2.21 4.10; H8 -2.70 -2.78 4.64; C9 -1.42 -1.10 4.74; C10 -1.87 -0.74 6.13; H11 -2.66 -1.40 6.49; H12 -1.01 -0.78 6.82; H13 -2.23 0.30 6.14; O14 -0.50 -0.31 4.24; C15 1.33 4.00 3.33; H16 0.69 4.67 2.73; H17 0.81 3.84 4.30; H18 2.27 4.52 3.54; C19 1.58 2.68 2.64; O20 0.41 2.05 2.21; C21 2.76 1.98 2.80; H22 3.60 2.57 3.20; C23 3.07 0.62 2.52; C24 4.19 -0.05 3.28; H25 5.04 0.64 3.42; H26 4.56 -0.94 2.76; H27 3.86 -0.37 4.29; O28 2.02 -0.26 2.22; C29 -5.84 -1.06 4.16; H30 -5.43 -2.02 4.54; H31 -6.05 -0.41 5.01; H32 -6.78 -1.31 3.64; C33 -4.85 -0.47 3.19; O34 -4.73 -1.08 2.07; C35 -4.12 0.68 3.57; H36 -4.51 1.19 4.45; C37 -2.95 1.21 3.05; C38 -2.38 2.47 3.63; H39 -1.45 2.25 4.17; H40 -3.09 2.96 4.32; H41 -2.12 3.17 2.82; O42 -2.20 0.61 2.13; Si(s) 0.16 0.14 -0.52; Sc(s) -0.15 -2.53 0.11; Sc(s) 0.57 2.81 0.23; Sc(s) 2.83 -0.30 0.25; Sc(s) -2.50 0.68 0.09; Sc(s) -3.00 -4.59 0.19; Sc(s) -5.34 -1.41 0.16"}, "run_times": ["a search for a fragment's poses with the learned potential PET-MAD (130 atoms): 1,708 s on 16 vCPUs (Intel Xeon).", "relaxations with a learned potential, and not DFT (130 atoms): 59 s on one shared H100.", "rev-vdW-DF2 relaxation of a slab, 5 runs (88 to 130 atoms): 95 to 1,116 s each on 16 vCPUs (AMD EPYC, Intel Xeon).", "rev-vdW-DF2 single point on a slab, with a search for lower electronic states, 4 runs (88 to 130 atoms): 34 to 410 s each on 16 vCPUs (AMD EPYC, Intel Xeon).", "r²SCAN+rVV10 single point on a slab, with a search for lower electronic states, 2 runs (88 to 130 atoms): 173 to 221 s each on 16 vCPUs (AMD EPYC, Intel Xeon).", "optB88-vdW single point on a slab, with a search for lower electronic states, 2 runs (88 to 130 atoms): 49 to 74 s each on 16 vCPUs (AMD EPYC).", "RPBE single point on a slab, with a search for lower electronic states, 2 runs (88 to 130 atoms): 43 to 48 s each on 16 vCPUs (Intel Xeon).", "rev-vdW-DF2 force constants of an adsorbate by finite differences in the DFT code, 7 runs (130 atoms): 929 to 1,398 s each on 16 vCPUs (AMD EPYC, Intel Xeon)."]}